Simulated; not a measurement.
{"formula": "YAlWO6", "space_group": "P-31c", "property": "Seebeck coefficient against doping and temperature", "of": {"carriers": "electrons"}, "method": {"name": "Boltzmann equation at a constant relaxation time, on HSE06's bands with spin–orbit coupling, as our own script fitted them to its levels and r²SCAN's", "program": "The DFT code and BoltzTraP2 26.3.1", "known_error": "In our only tests with gaps over 1 eV in r²SCAN, on three oxides and TiCoSb, whose gaps reach 2.2 eV, it fell short of all 14 measured coefficients, typically by a third. Our checks add no k-points between the lines that a note describes, so a value can occasionally be off by several times what they show, above all where many bands cross near an edge, as in a supercell."}, "notes": ["Each mass is that of one parabolic band with as many electrons and the same conductivity or Seebeck coefficient.", "The values without an axis are for grains of all orientations side by side.", "While one sign of carrier conducts, the coefficient depends on how the relaxation time changes with energy, and not on its length. The second set of values has scattering in proportion to the density of states, which in doped crystals missed measurements by more, nearly always falling short, and sometimes had the wrong sign.", "Doping only moves the Fermi level in the static crystal's bands, which is crude at 10²¹ per cm³. Phonon drag and polarons are left out, and whether the crystal can be so doped or so heated isn't calculated.", "The remaining notes are on the crystal's structure and ground state.", "In a wide-gap oxide of Ti, V, Nb, Ta, Mo or W, the gap in r²SCAN is typically 0 to 15% below the measured edge of absorption, by our tests."], "caution": "Some of these results are doubtful; see the notes after them.", "values": {"net_doping_per_cm3": [1e+18, 1e+19, 1e+20, 1e+21], "seebeck_coefficient_microvolt_per_K": {"300 K": [-526, -329, -152, -72], "600 K": [-644, -447, -259, -118], "900 K": [-721, -523, -329, -155]}, "seebeck_coefficient_with_scattering_by_density_of_states_microvolt_per_K": {"300 K": [-469, -273, -98, 20], "600 K": [-562, -364, -173, -15], "900 K": [-632, -434, -238, -60]}, "seebeck_coefficient_by_axis_microvolt_per_K": {"a": {"300 K": [-527, -331, -153, -74], "600 K": [-647, -449, -261, -120], "900 K": [-722, -524, -329, -154]}, "c": {"300 K": [-521, -325, -146, null], "600 K": [-635, -438, -250, -114], "900 K": [-718, -520, -326, -158]}}, "conductivity_over_relaxation_time_1e18_per_ohm_m_s": {"300 K": [0.021, 0.21, 2.0, 14], "600 K": [0.016, 0.16, 1.5, 11], "900 K": [0.011, 0.11, 1.0, 7.8]}, "conductivity_over_relaxation_time_by_axis_1e18_per_ohm_m_s": {"a": {"300 K": [0.025, 0.25, 2.3, 17], "600 K": [0.019, 0.19, 1.8, 13], "900 K": [0.013, 0.13, 1.2, 9.6]}, "c": {"300 K": [0.013, 0.13, 1.2, null], "600 K": [0.0093, 0.093, 0.87, 5.7], "900 K": [0.0059, 0.059, 0.57, 4.3]}}, "fermi_level_above_the_conduction_band_bottom_eV": {"300 K": [-0.09, -0.03, 0.05, 0.2], "600 K": [-0.26, -0.14, -0.01, 0.16], "900 K": [-0.46, -0.28, -0.1, 0.1]}, "conductivity_mass_in_electron_masses": {"300 K": [1.3, 1.4, 1.4, 2.1], "600 K": [1.8, 1.8, 1.9, 2.6], "900 K": [2.7, 2.7, 2.8, 3.6]}, "seebeck_mass_in_electron_masses": {"300 K": [1.3, 1.3, 1.3, 2.5], "600 K": [1.6, 1.6, 1.7, 2.2], "900 K": [1.9, 1.9, 2.0, 2.1]}, "highest_power_factor_over_relaxation_time_1e10_W_per_m_K2_s": {"300 K": 7.1, "600 K": 15, "900 K": 19}, "doping_at_that_power_factor_per_cm3": {"300 K": 1e+21, "600 K": 8e+20, "900 K": 8e+20}, "seebeck_coefficient_at_that_power_factor_microvolt_per_K": {"300 K": -72, "600 K": -130, "900 K": -174}, "with_a_coefficient_of_at_least_100_microvolt_per_K": {"highest_power_factor_over_relaxation_time_1e10_W_per_m_K2_s": {"300 K": 4.6}, "doping_at_that_power_factor_per_cm3": {"300 K": 2e+20}, "seebeck_coefficient_at_that_power_factor_microvolt_per_K": {"300 K": -120}}, "gap_of_these_bands_eV": 4.54}, "structure": {"cell": {"a": 5.009, "c": 9.733}, "sites": [["Y", "2b", 0, 0, 0], ["Al", "2c", "1/3", "2/3", 0.25], ["W", "2d", "2/3", "1/3", 0.25], ["O", "12i", 0.0024, 0.3674, 0.1421]], "relaxed_in": "r²SCAN", "starting_structure": "a calculated one from the Alexandria database"}, "ground_state": {"method": "r²SCAN", "program": "dft", "energy_above_hull_meV_per_atom": 28, "magnetic_order": "none"}, "notes_on_the_results": {"notes": ["The bands are r²SCAN's, corrected by a fit to HSE06's own levels at 38 k-points. Near the edges the fit misses a point that is left out of it by about 3 meV, on average.", "The bands have a gap of 4.54 eV, against a gap of 3.47 eV in r²SCAN with spin–orbit coupling.", "Within 0.3 eV of their bottom, the conduction bands have minima at Γ (one valley) and at M (3 valleys, 0.20 eV higher). Valleys with a barrier of under 15 meV between them count as one. Where two bands cross, the interpolation can make the crossing look like a valley.", "The sums count the calculated bands' states within 1.2 eV of the band edges, with BoltzTraP2's limit on the Fermi function's argument (fd._FD_XMAX) set to 60. For the second set, our script finds the mean squared velocity at each energy in bins of 0.005 meV, on up to eight randomly shifted k-meshes.", "BoltzTraP2 interpolated the bands from 369 k-points that symmetry leaves distinct, and misses further points near the edges by about 1 meV. The crystal's lattice planes lie up to 9.7 Å apart, so each k-point near a band edge was put on a line of 16 across the zone, at right angles to those planes. As a check, the sums were repeated with lines of half as many, and with a Fourier series that is smoother from one line to the next, each time with other random shifts. That changes the given tables of Seebeck coefficients and conductivities by 4% or less, with a coefficient's size taken as at least 86 μV/K and at most 500. Any that it changes by over 5%, or doesn't give, is null, as is an axis's coefficient wherever its conductivity is. So is any mass or power factor that rests on one, or itself changes by over 10%, or whose best doping isn't settled.", "The highest power factor is sought among the dopings of 10¹⁷ to 10²¹ per cm³ that give the coefficient the carriers' own sign, and leave the Fermi level within 0.5 eV of the gap. At 300 K it is still rising at one of those limits. At 300 K its coefficient is under 100 μV/K in size, so the carriers' own conduction of heat would leave a poor thermoelectric."]}, "run_times": {"this_property": ["r²SCAN+SOC single point with band energies, 4 runs (18 atoms, 48 k-points): from 6 s (bands at 8 k-points) to 41 s (bands at 107 k-points) on 16 vCPUs (Intel Xeon), summing to 77 s.", "Gaussian-process model of a hybrid's correction to the bands, 3 runs: 1 to 2 s each on 4 vCPUs (Intel Xeon), summing to 4 s.", "HSE06+SOC single point with band energies, 3 runs (18 atoms, 32 k-points, light settings): from 2.4 min (bands at 9 k-points) to 5.2 min (bands at 12 k-points) on 16 vCPUs (Intel Xeon), summing to 11 min.", "r²SCAN+SOC single point with band energies, 3 runs (18 atoms, 48 k-points): from 42 s (bands at 89 k-points) to 57 s (bands at 88 k-points) on 16 vCPUs (Intel Xeon), summing to 2.4 min.", "BoltzTraP2, band interpolation and Boltzmann transport, 3 runs (18 atoms, 19 bands): from 34 s (189 irreducible k-points) to 49 s (369 irreducible k-points) on 4 vCPUs (AMD EPYC), summing to 2.1 min.", "BoltzTraP2, band interpolation and search for valleys (18 atoms, 19 bands, 110 irreducible k-points): 4 s on 4 vCPUs (AMD EPYC).", "Together these used 4.0 vCPU-hours."]}}